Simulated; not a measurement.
{"formula": "CsAgThTe3", "space_group": "Cmcm", "property": "electric field gradients and quadrupole couplings", "method": {"name": "r²SCAN+rVV10", "program": "dft", "known_error": "In our tests on 74 crystals, 83 quadrupole couplings of various elements lay typically 10% from the measured ones, and within 25% four times in five, though small ones can be far off."}, "notes": ["The gradients are for atoms at rest. Vzz is the tensor's principal value of largest size. A coupling is the size of eQVzz/h, for the isotope's tabulated quadrupole moment Q (Stone, IAEA, INDC(NDS)-0833, 2021). A site's number counts its element's sites in the structure's order.", "Spin–orbit coupling is left out, which can move the gradients at and beside Th and Te. In our tests it moved some heavy elements' by next to nothing, and Bi's in Bi₂Se₃ by over half.", "We haven't compared a gradient at Th with measurement, so the known error doesn't cover it.", "The remaining notes are on the crystal's structure and ground state.", "r²SCAN+rVV10 puts Cu's and Ag's filled d levels too high, so such a compound's gap is typically 0.6 to 1.1 eV too narrow, and can close.", "With spin–orbit coupling a gap in r²SCAN+rVV10 is usually too narrow, so it needn't be nearer the real one than the gap without."], "caution": "Some of these results are doubtful; see the notes after them.", "values": {"sites": {"Cs": {"Vzz_1e21_V_per_m2": 2.93, "asymmetry": 0.32, "Vzz_axis": "along a", "isotope": "133Cs", "quadrupole_coupling_size_MHz": 0.243, "highest_NQR_line_MHz": 0.051}, "Ag": {"Vzz_1e21_V_per_m2": -1.37, "asymmetry": 0.43}, "Th": {"Vzz_1e21_V_per_m2": 8.3, "asymmetry": 0.19, "isotope": "229Th", "quadrupole_coupling_size_MHz": 624, "highest_NQR_line_MHz": 186}, "Te1": {"Vzz_1e21_V_per_m2": -10.7, "asymmetry": 0.99}, "Te2": {"Vzz_1e21_V_per_m2": 16.2, "asymmetry": 0.1}}}, "structure": {"cell": {"a": 4.546, "b": 16.541, "c": 11.745}, "sites": [["Cs", "4c", 0, 0.2521, 0.25], ["Ag", "4c", 0, 0.5372, 0.25], ["Th", "4a", 0, 0, 0], ["Te", "4c", 0, 0.9349, 0.25], ["Te", "8f", 0, 0.3726, 0.5484]], "relaxed_in": "r²SCAN+rVV10", "starting_structure": "a calculated one from the Open Quantum Materials Database"}, "ground_state": {"method": "r²SCAN+rVV10", "program": "dft", "energy_above_hull_meV_per_atom": 0, "magnetic_order": "none"}, "notes_on_the_results": {"notes": ["Where the asymmetry is near 1, Vzz's sign and axis say little."]}, "run_times": {"this_property": ["r²SCAN+rVV10 single point with electric field gradients (12 atoms, 120 k-points): 13 s on 16 vCPUs (Intel Xeon)."]}}